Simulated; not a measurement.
{"formula": "Pb2TiO4", "space_group": "Pnma", "property": "Seebeck coefficient against doping and temperature", "of": {"carriers": "electrons"}, "method": {"name": "Boltzmann equation at a constant relaxation time, on HSE06's bands with spin–orbit coupling, as our own script fitted them to its levels and r²SCAN's", "program": "The DFT code and BoltzTraP2 26.3.1", "known_error": "In our only tests with gaps over 1 eV in r²SCAN, on three oxides and TiCoSb, whose gaps reach 2.2 eV, it fell short of all 14 measured coefficients, typically by a third. Our checks add no k-points between the lines that a note describes, so a value can occasionally be off by several times what they show, above all where many bands cross near an edge, as in a supercell."}, "notes": ["Each mass is that of one parabolic band with as many electrons and the same conductivity or Seebeck coefficient.", "The values without an axis are for grains of all orientations side by side.", "While one sign of carrier conducts, the coefficient depends on how the relaxation time changes with energy, and not on its length. The second set of values has scattering in proportion to the density of states, which in doped crystals missed measurements by more, nearly always falling short, and sometimes had the wrong sign.", "The highest power factor is sought among the dopings of 10¹⁷ to 10²¹ per cm³ that give the coefficient the carriers' own sign, and leave the Fermi level within 0.5 eV of the gap.", "Doping only moves the Fermi level in the static crystal's bands, which is crude at 10²¹ per cm³. Phonon drag and polarons are left out, and whether the crystal can be so doped or so heated isn't calculated.", "The remaining notes are on the crystal's structure and ground state.", "The gap in r²SCAN is typically 20 to 30% too narrow, by our tests.", "With spin–orbit coupling a gap in r²SCAN is usually too narrow, so it needn't be nearer the real one than the gap without."], "caution": "The crystal's structure or ground state is in some doubt; see the notes after the results.", "structure": {"cell": {"a": 11.866, "b": 7.437, "c": 5.643}, "sites": [["Pb", "4a", 0, 0, 0], ["Pb", "4c", 0.2194, 0.25, 0.4924], ["Ti", "4c", 0.4015, 0.25, 0.9314], ["O", "4c", 0.0416, 0.25, 0.708], ["O", "4c", 0.4111, 0.25, 0.2548], ["O", "8d", 0.1672, 0.5589, 0.2909]], "relaxed_in": "r²SCAN", "starting_structure": "a calculated one from the Alexandria database"}, "values": {"net_doping_per_cm3": [1e+18, 1e+19, 1e+20, 1e+21], "seebeck_coefficient_microvolt_per_K": {"300 K": [-557, -360, -176, -53], "600 K": [-656, -458, -265, -102], "900 K": [-710, -512, -316, -134]}, "seebeck_coefficient_with_scattering_by_density_of_states_microvolt_per_K": {"300 K": [-494, -298, -114, -5], "600 K": [-587, -389, -196, -45], "900 K": [-648, -449, -254, -87]}, "seebeck_coefficient_by_axis_microvolt_per_K": {"a": {"300 K": [-548, -351, -165, -41], "600 K": [-638, -440, -246, -81], "900 K": [-688, -490, -293, -109]}, "b": {"300 K": [-562, -365, -182, -64], "600 K": [-672, -474, -281, -125], "900 K": [-734, -536, -340, -162]}, "c": {"300 K": [-562, -366, -182, -53], "600 K": [-660, -462, -268, -97], "900 K": [-708, -509, -313, -126]}}, "conductivity_over_relaxation_time_1e18_per_ohm_m_s": {"300 K": [0.028, 0.28, 2.6, 15], "600 K": [0.02, 0.2, 1.9, 13], "900 K": [0.015, 0.15, 1.4, 11]}, "conductivity_over_relaxation_time_by_axis_1e18_per_ohm_m_s": {"a": {"300 K": [0.031, 0.31, 2.8, 13], "600 K": [0.02, 0.2, 1.8, 11], "900 K": [0.013, 0.13, 1.3, 9.0]}, "b": {"300 K": [0.023, 0.23, 2.2, 14], "600 K": [0.018, 0.18, 1.7, 13], "900 K": [0.015, 0.15, 1.4, 12]}, "c": {"300 K": [0.029, 0.29, 2.8, 18], "600 K": [0.022, 0.22, 2.1, 15], "900 K": [0.016, 0.16, 1.6, 12]}}, "fermi_level_above_the_conduction_band_bottom_eV": {"300 K": [-0.1, -0.04, 0.03, 0.16], "600 K": [-0.27, -0.15, -0.03, 0.13], "900 K": [-0.47, -0.29, -0.11, 0.1]}, "conductivity_mass_in_electron_masses": {"300 K": [1.0, 1.0, 1.1, 1.9], "600 K": [1.4, 1.4, 1.5, 2.1], "900 K": [1.9, 1.9, 2.0, 2.5]}, "seebeck_mass_in_electron_masses": {"300 K": [1.6, 1.6, 1.7, 1.8], "600 K": [1.8, 1.8, 1.8, 1.8], "900 K": [1.8, 1.8, 1.8, 1.7]}, "highest_power_factor_over_relaxation_time_1e10_W_per_m_K2_s": {"300 K": 8.1, "600 K": 17, "900 K": 22}, "doping_at_that_power_factor_per_cm3": {"300 K": 1e+20, "600 K": 4e+20, "900 K": 6e+20}, "seebeck_coefficient_at_that_power_factor_microvolt_per_K": {"300 K": -152, "600 K": -168, "900 K": -177}, "gap_of_these_bands_eV": 3.27}, "ground_state": {"method": "r²SCAN", "program": "dft", "energy_above_hull_meV_per_atom": 104, "magnetic_order": "none"}, "notes_on_the_results": {"notes": ["The bands are r²SCAN's, corrected by a fit to HSE06's own levels at 35 k-points. Near the edges the fit misses a point that is left out of it by about 4 meV, on average.", "The bands have a gap of 3.27 eV, against a gap of 2.62 eV in r²SCAN with spin–orbit coupling.", "Within 0.3 eV of their bottom, the conduction bands have minima at the zone-boundary point k = (0.5, 0, 0.5) (one valley, shared by 2 bands) and at the zone-boundary point k = (0, 0.5, 0.5) (one valley, 0.23 eV higher). Here k is in the reciprocal axes of the conventional cell. Valleys with a barrier of under 15 meV between them count as one. Where two bands cross, the interpolation can make the crossing look like a valley.", "The sums count the calculated bands' states within 1.2 eV of the band edges, with BoltzTraP2's limit on the Fermi function's argument (fd._FD_XMAX) set to 60. For the second set, our script finds the mean squared velocity at each energy in bins of 0.005 meV, on up to eight randomly shifted k-meshes.", "BoltzTraP2 interpolated the bands from 666 k-points that symmetry leaves distinct, and misses further points near the edges by about 1 meV. The crystal's lattice planes lie up to 11.9 Å apart, so each k-point near a band edge was put on a line of 16 across the zone, at right angles to those planes. As a check, the sums were repeated with lines of half as many, and with a Fourier series that is smoother from one line to the next, each time with other random shifts. That changes the given tables of Seebeck coefficients and conductivities by 2% or less, with a coefficient's size taken as at least 86 μV/K and at most 500.", "The remaining notes are on the crystal's structure and ground state.", "Another structure of this formula, one built by analogy in space group P4_2/mbc, lies 84 meV per atom below the crystal."]}, "run_times": {"this_property": ["r²SCAN+SOC single point with band energies, 7 runs (28 atoms, 16 k-points): from 24 s (bands at 5 k-points) to 2.0 min (bands at 47 k-points) on 16 vCPUs, summing to 8.6 min.", "Gaussian-process model of a hybrid's correction to the bands, 3 runs: 2 s each on 4 vCPUs (AMD EPYC), summing to 6 s.", "HSE06+SOC single point with band energies, 5 runs (28 atoms, 8 k-points, bands at 6 k-points, light settings): 62 s to 3.0 min each on 32 vCPUs, summing to 13 min.", "r²SCAN+SOC single point with band energies, 9 runs (28 atoms, 16 k-points, bands at 54 k-points): 81 s to 4.3 min each on 16 vCPUs (Intel Xeon), summing to 24 min.", "BoltzTraP2, band interpolation and Boltzmann transport, 3 runs (28 atoms, 16 bands): from 19 s (358 irreducible k-points) to 28 s (666 irreducible k-points) on 4 vCPUs (AMD EPYC), summing to 67 s.", "BoltzTraP2, band interpolation and search for valleys (28 atoms, 16 bands, 186 irreducible k-points): 2 s on 4 vCPUs (AMD EPYC).", "Together these used 15 vCPU-hours."]}}